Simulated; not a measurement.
{"formula": "InSnSe", "space_group": "P-3m1", "property": "phonon spectrum", "method": {"name": "harmonic phonons by finite displacements in r²SCAN+rVV10", "program": "The DFT code for the forces and phonopy 4.13 for the interpolation, with our own scripts for the force constants and sums", "known_error": "In our tests on crystals that r²SCAN makes metals without moments, the entropy at 298 K was typically 2% from the measured one and at worst 13% too low (13 crystals), the highest optical frequency at Γ, without any longitudinal shift, typically 4% and at worst 14% (14), and the zone's boundary wasn't tested."}, "notes": ["The force constants are from frozen waves at 4 distinct wavevectors, on a superlattice that is at least 8 Å across. The softest waves were calculated again with more k-points.", "The electrons are smeared by 0.15 eV, which weakens any anomaly that comes from the Fermi surface.", "The sums over the modes are given whether or not the crystal survives to each temperature, and leave out anharmonicity, thermal expansion and the electrons' part.", "The k-points can move a metal's low modes far: in our tests a denser mesh raised one by half in one metal, and made a large imaginary one real in another.", "An instability that the Fermi surface causes between the calculated wavevectors could be missed, as could a weak one to a uniform strain.", "The Debye temperature is that of a Debye spectrum with the same mean frequency, and can lie far from the usual one, which rests on the sound waves.", "The values leave out spin–orbit coupling."], "caution": "Some of these results are doubtful; see the notes after them.", "values": {"has_imaginary_modes": false, "highest_frequency_cm-1": 214, "optical_frequencies_at_gamma_cm-1": [33, 33, 34, 34, 77, 122, 159, 159, 160, 160, 160, 184, 198, 198, 209], "frequencies_at_zone_boundary_cm-1": {"M": [14, 37, 43, 54, 59, 79, 80, 116, 139, 154, 158, 162, 168, 175, 179, 205, 207, 209], "L": [15, 39, 41, 56, 57, 77, 82, 120, 135, 154, 158, 162, 169, 176, 178, 205, 207, 209], "A": [16, 16, 27, 27, 27, 35, 35, 66, 129, 151, 159, 159, 160, 160, 193, 198, 198, 209]}, "dispersion_cm-1": {"(ζ, 0, 0)": {"ζ = 0": [0, 0, 0, 33, 33, 34, 34, 77, 122, 159, 159, 159, 159, 160, 184, 198, 198, 209], "ζ = 1/8*": [7, 12, 28, 34, 39, 48, 49, 80, 121, 158, 158, 159, 162, 163, 183, 199, 200, 208], "ζ = 1/4*": [15, 22, 38, 42, 48, 66, 75, 94, 124, 156, 157, 159, 165, 168, 182, 203, 205, 207], "ζ = 3/8*": [15, 34, 40, 50, 56, 72, 86, 109, 134, 155, 158, 159, 167, 171, 182, 205, 207, 207], "ζ = 1/2": [14, 37, 43, 54, 59, 79, 80, 116, 139, 154, 158, 162, 168, 175, 179, 205, 207, 209]}, "(ζ, ζ, 0)": {"ζ = 0": [0, 0, 0, 33, 33, 34, 34, 77, 122, 159, 159, 159, 159, 160, 184, 198, 198, 209], "ζ = 1/6*": [21, 33, 33, 53, 56, 66, 77, 98, 125, 157, 158, 161, 163, 169, 182, 205, 205, 206], "ζ = 1/4*": [27, 36, 44, 62, 67, 82, 87, 115, 130, 160, 161, 162, 163, 168, 178, 204, 204, 212], "ζ = 1/3*": [28, 28, 55, 64, 64, 96, 96, 124, 124, 159, 159, 163, 166, 172, 172, 204, 204, 214], "ζ = 1/2": [14, 37, 43, 54, 59, 79, 80, 116, 139, 154, 158, 162, 168, 175, 179, 205, 207, 209]}, "(0, 0, ζ)": {"ζ = 0": [0, 0, 0, 33, 33, 34, 34, 77, 122, 159, 159, 159, 159, 160, 184, 198, 198, 209], "ζ = 1/8*": [5, 5, 9, 32, 32, 34, 34, 76, 123, 159, 159, 159, 159, 159, 185, 198, 198, 209], "ζ = 1/4*": [10, 10, 18, 30, 30, 35, 35, 72, 125, 156, 159, 159, 160, 160, 189, 198, 198, 209], "ζ = 3/8*": [14, 14, 24, 28, 28, 35, 35, 68, 128, 153, 159, 159, 160, 160, 192, 198, 198, 209], "ζ = 1/2": [16, 16, 27, 27, 27, 35, 35, 66, 129, 151, 159, 159, 160, 160, 193, 198, 198, 209]}}, "density_of_states": {"bin_width_cm-1": 20, "percent_of_modes": [3, 13, 9, 9, 6, 3, 6, 13, 17, 4, 16]}, "mean_frequency_cm-1": 122, "mean_frequency_by_element_cm-1": {"In": 108, "Sn": 130, "Se": 126}, "debye_temperature_of_the_mean_frequency_K": 233, "widest_gap_cm-1": 12, "branch_groups": [{"branches": 9, "range_cm-1": [0, 139], "kinetic_energy_percent": {"In": 38, "Sn": 32, "Se": 30}}, {"branches": 9, "range_cm-1": [151, 214], "kinetic_energy_percent": {"Se": 37, "Sn": 35, "In": 29}}], "zero_point_energy_meV_per_atom": 22.6, "vibrational_free_energy_meV_per_atom": {"50 K": 21, "100 K": 13, "200 K": -16, "298 K": -56, "600 K": -223, "1000 K": -505}, "vibrational_entropy_J_per_K_mol_atoms": {"50 K": 9.3, "100 K": 19.8, "200 K": 34.5, "298 K": 44.0, "600 K": 61.1, "1000 K": 73.7}, "isochoric_heat_capacity_J_per_K_mol_atoms": {"50 K": 11.3, "100 K": 18.8, "200 K": 23.1, "298 K": 24.1, "600 K": 24.7, "1000 K": 24.9}, "isochoric_specific_heat_at_298_K_J_per_g_K": 0.231, "mean_on_site_force_constant_N_per_m": {"In": 103, "Sn": 161, "Se": 85}, "rms_displacement_along_one_axis_at_298_K_Å": null, "rms_displacement_along_one_axis_at_0_K_Å": {"In": 0.046, "Sn": 0.049, "Se": 0.049}, "rms_displacement_by_axis_at_298_K_Å": null}, "structure": {"cell": {"a": 4.276, "c": 11.943}, "sites": [["In", "2d", "1/3", "2/3", 0.2177], ["Sn", "2d", "1/3", "2/3", 0.4517], ["Se", "2d", "1/3", "2/3", 0.8747]], "relaxed_in": "r²SCAN+rVV10", "starting_structure": "a calculated one from the Alexandria database"}, "ground_state": {"method": "r²SCAN+rVV10", "program": "dft", "energy_above_hull_meV_per_atom": 86, "magnetic_order": "none"}, "notes_on_the_results": {"notes": ["The zone's boundary is listed only where a wave doubles the cell. The softest mode there has 97% of its kinetic energy on Sn, and moves the atoms mostly perpendicular to c. Sn moves furthest.", "In the interpolation, a few waves near zero frequency give 29% of the atoms' mass-weighted mean square displacement when warm. So the displacements at 298 K are unsettled and may be far off, and those at 0 K and the sums at 50 to 200 K are less sure than the rest.", "It's calculated as a metal, without LO–TO splitting, so if the real crystal has a gap, the top of each band of modes may be too low.", "The displacements at 0 K are rough, since they rest on long waves that slide layers, chains or molecules past one another.", "The dispersion's lines are in the reciprocal axes of the conventional cell, and run from Γ up to the wave that doubles the primitive cell. A point with * is interpolated, which is least sure for the lowest branches, and can make a real mode imaginary. On a superlattice under 10 Å across, a low mode with * can be off by half or more, as one was in our test of HfVGe. Here the interpolation may well make the lowest modes too soft."]}, "run_times": {"this_property": ["r²SCAN+rVV10 single point (6 atoms, 576 k-points): 19 s on 4 vCPUs (AMD EPYC).", "r²SCAN+rVV10 single point, 41 runs: from 10 s (6 atoms, 1,536 k-points) to 2.5 min (12 atoms, 768 k-points) on 16 vCPUs (AMD EPYC), summing to 41 min.", "phonopy, phonon spectrum and thermal properties from given force constants (6 atoms): 1 s on 4 vCPUs (Intel Xeon).", "phonopy, phonon density of states from given force constants (6 atoms): 1 s on 4 vCPUs (Intel Xeon).", "phonopy, phonon dispersion from given force constants (6 atoms): 1 s on 4 vCPUs (Intel Xeon).", "Together these used 11 vCPU-hours."]}}